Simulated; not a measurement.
{"formula": "SmPO4", "space_group": "P2_1/c", "property": "effective masses", "method": {"name": "r²SCAN without spin–orbit coupling or phonons, as the bare bands' conductivity masses, averaged over each edge's carriers at 300 K", "program": "Our DFT code and BoltzTraP2 26.3.1"}, "notes": ["A carrier's mass is the harmonic mean over directions.", "The distance to the next band is the least at one k-point, among the states within 0.1 eV of the edge.", "Real 4f levels, which are left out, can lie within the gap, and then take the place of a band edge.", "Coordinates of k are in the reciprocal axes of the conventional cell.", "The remaining notes are on the crystal's structure and ground state.", "Sm is calculated as trivalent, with its 4f electrons held in the core, so their moment and levels are left out. Its PAW file is pslibrary's, regenerated with an added f projector that was set by agreement with VASP.", "Sm's empty 4f level may really lie below the conduction band, and narrow the gap.", "The gap in r²SCAN is usually too narrow, unless a real 4f level lies inside it."], "caution": "Some of these results are doubtful; see the notes after them.", "values": {"electron_mass_mₑ": 1.4, "electron_masses_by_direction_mₑ": {"at 8° from the normal to the bc plane": 0.71, "at 8° from c": 2.7, "along b": 3.2}, "electron_density_of_states_mass_mₑ": 1.6, "effective_density_of_conduction_states_at_300_K_per_cm3": 5.3e+19, "conduction_bottom_at": "Γ", "distance_to_the_next_conduction_band_eV": 0.0, "hole_mass_mₑ": 4.4, "hole_masses_by_direction_mₑ": {"along b": 2.3, "at 11° from c": 7.6, "at 11° from the normal to the bc plane": 9.8}, "hole_density_of_states_mass_mₑ": 5.2, "effective_density_of_valence_states_at_300_K_per_cm3": 3e+20, "valence_top_at": "zone-boundary point k = (0.5, 0, 0)", "distance_to_the_next_valence_band_eV": 0.03}, "structure": {"cell": {"a": 6.35, "b": 6.899, "c": 8.049, "beta": 126.07}, "sites": [["Sm", "4e", 0.1846, 0.1559, 0.2824], ["P", "4e", 0.3104, 0.6615, 0.1975], ["O", "4e", 0.1183, 0.6656, 0.6174], ["O", "4e", 0.1878, 0.5034, 0.2501], ["O", "4e", 0.3396, 0.6025, 0.0277], ["O", "4e", 0.4097, 0.2109, 0.1223]], "relaxed_in": "r²SCAN", "starting_structure": "a measured one from the Crystallography Open Database"}, "ground_state": {"method": "r²SCAN", "program": "our DFT code", "energy_above_hull_meV_per_atom": 0, "magnetic_order_without_4f_moments": "none"}, "notes_on_the_results": {"on_the_method": {"known_error": "We have no test on bands as narrow as its holes', whose masses depend strongly on the functional, and whose real carriers often hop as small polarons."}}, "run_times": {"this_property": ["Our DFT code, r²SCAN single point with band energies, 5 runs (24 atoms, 36 k-points): from 10 s (bands at 62 k-points) to 24 s (bands at 320 k-points) on 16 vCPUs (AMD EPYC), summing to 1.7 min.", "BoltzTraP2, band interpolation and Boltzmann transport (24 atoms, 9 bands, 584 irreducible k-points): 8 s on 4 vCPUs (AMD EPYC).", "Together these used 27 vCPU-minutes."]}}